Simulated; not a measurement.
{"formula": "Y3Mg2Zn", "space_group": "P4/mmm", "property": "a calculation that gave no result", "of": {"calculation": "magnetocrystalline anisotropy", "settings": {"functional": "r2SCAN", "self-consistent": false}}, "method": {"name": "magnetocrystalline anisotropy, for the crystal as relaxed in r²SCAN", "program": "dft"}, "caution": "The crystal's structure or ground state is in some doubt; see the notes after the results.", "structure": {"cell": {"a": 3.671, "c": 11.553}, "sites": [["Y", "1a", 0, 0, 0], ["Y", "2g", 0, 0, 0.3532], ["Mg", "2h", 0.5, 0.5, 0.1734], ["Zn", "1d", 0.5, 0.5, 0.5]], "relaxed_in": "r²SCAN", "starting_structure": "a calculated one from the Alexandria database"}, "ground_state": {"method": "r²SCAN", "program": "dft", "energy_above_hull_meV_per_atom": 6, "magnetic_order": "ferromagnetic", "kind_of_order_is_decided_in_this_method": false}, "notes_on_the_results": {"notes": ["The anisotropy is not settled, since the spins' response to spin–orbit coupling could not be solved.", "The remaining notes are on the crystal's structure and ground state.", "DFT often gives a metal weak moments that the real one lacks, so this one's may not be real."]}, "run_times": {"this_calculation": ["r²SCAN single point with force-theorem magnetic anisotropy, stopped by an error (6 atoms, 288 k-points, spin-polarised): 26 s on 16 vCPUs (AMD EPYC)."]}}